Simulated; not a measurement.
{"formula": "Li2FeSnO4", "space_group": "C2/c", "property": "orbital make-up of the electronic states", "method": {"name": "r²SCAN+U (U = 2.5 eV on Fe), with Löwdin's projections of the states", "program": "our DFT code", "known_error": "In our tests on eleven compounds of Cr to Ni, VASP's U, which acts on other orbitals than our DFT code's, gave the d states 1 to 9 points more of the valence edge, in one made the lowest empty state another band's, and moved the d states' centre up by up to 0.4 eV and the anion's p down by up to 0.6 in the five where those were compared, while another choice of orbitals often changes a share by 10 to 60% of itself."}, "notes": ["Our DFT code projects the states on free atoms' orbitals, made orthogonal by Löwdin's method, and our own script averages over energy, so counts and shares are approximate.", "A shell's centre is the mean energy of the middle 80% of its filled states, over all its element's atoms, and its marks are the means around their 10% and 90% points. Its count includes its share of the bonds, so a formally empty shell has one too.", "What a shell has below the lowest energy that is counted, as in the 2s bands of N, O and F, is left out, so its count can be short.", "Energies are from the valence-band top, and states are counted down to −12 eV, or −17 for Sn 5s. A shell may have gaps between its marks, so its centre is a mean and needn't be a level. Weight in a distant band can pull a mark far out, and the centre too.", "The U lowers the filled states of the shell that it acts on and raises the empty ones, so these figures depend on its size.", "The shares of the highest filled and the lowest empty state are means over any states that are degenerate with them. Those within 0.3 eV can differ, since a flatter band nearby can outweigh that state.", "These states are calculated without spin–orbit coupling, which would split Sn 5p.", "The remaining notes are on the crystal's structure and ground state.", "In our tests on oxides, the gap in r²SCAN with a U missed measured ones by 0.5 eV on average, and was about as often too wide as too narrow.", "r²SCAN+U can choose the wrong magnetic order, or give one to a crystal that really has none."], "caution": "Some of these results are doubtful; see the notes after them.", "values": {"filled_shells": {"Fe 3d": {"electrons_per_atom": 6.2, "centre_eV": -3.18, "lower_mark_eV": -5.8, "upper_mark_eV": -0.2}, "Sn 5s": {"electrons_per_atom": 0.7, "centre_eV": -7.93, "lower_mark_eV": -8.4, "upper_mark_eV": -6.3}, "Sn 5p": {"electrons_per_atom": 0.9, "centre_eV": -5.63, "lower_mark_eV": -6.6, "upper_mark_eV": -3.8}, "O 2p": {"electrons_per_atom": 5.2, "centre_eV": -3.91, "lower_mark_eV": -6.5, "upper_mark_eV": -2.0}}, "shares_within_0.3_eV_of_the_valence_band_top_percent": {"Fe 3d": 90, "O 2p": 7, "Sn 5s": 1, "the rest": 1}, "shares_within_0.3_eV_of_the_conduction_band_bottom_percent": {"Sn 5s": 20, "O 2p": 19, "Fe 3d": 5, "the rest": 55}, "shares_of_the_highest_filled_state_percent": {"Fe 3d": 91, "O 2p": 7, "Sn 5s": 1, "the rest": 1}, "shares_of_the_lowest_empty_state_percent": {"Sn 5s": 19, "O 2p": 16, "Fe 3d": 5, "the rest": 60}}, "structure": {"cell": {"a": 8.416, "b": 8.789, "c": 6.056, "beta": 133.19}, "sites": [["Li", "4a", 0, 0, 0], ["Li", "4c", 0.25, 0.25, 0], ["Fe", "4b", 0, 0.5, 0], ["Sn", "4d", 0.25, 0.25, 0.5], ["O", "8f", 0.0116, 0.2478, 0.0239], ["O", "8f", 0.2428, 0.4825, 0.498]], "relaxed_in": "r²SCAN+U (U = 2.5 eV on Fe)", "starting_structure": "a calculated one from the Materials Project"}, "ground_state": {"method": "r²SCAN+U", "program": "our DFT code", "energy_above_hull_meV_per_atom": 35, "magnetic_order": "antiferromagnetic"}, "notes_on_the_results": {"notes": ["The rest of the states lies in shells that aren't named, such as most elements' outer s, or in no orbital, as between the atoms. At the conduction-band bottom it is so large that the named shells are a poor description. Most metals' empty p shells aren't projected on, so their neighbours' counts and shares take in part of that weight.", "The remaining notes are on the crystal's structure and ground state.", "The lowest calculated mixture of competing phases rests on the fitted energy of Fe, with which that metal's compounds are usually off by 0.1 eV for each of its atoms, and seldom by over 0.3. Alloys and other metal-rich compounds of Fe are left out in r²SCAN+U, and one of them might lower the mixture.", "The electrons with a U may settle in several states, and this is the lowest that a search found in this cell."]}, "run_times": {"this_property": ["Our DFT code, r²SCAN+U single point with density of states (32 atoms, 48 k-points, 567-point k-mesh for the density of states, spin-polarised): 4.2 min on 16 vCPUs (Intel Xeon)."]}}